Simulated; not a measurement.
{"formula": "SrCaZn2Bi4", "space_group": "I4mm", "property": "Bader charges", "method": {"name": "r²SCAN+rVV10, with Bader's analysis of the density", "program": "our DFT code", "known_error": "In our tests on over 100 crystals, our DFT code's and VASP's mean charges of an element differed by 0.01 e in the median, and by about 0.3 e at most, in perchlorates, where our DFT code's match a calculation with all the electrons."}, "notes": ["Sites are numbered by element in the order of the structure's list, and are given only where an element's atoms differ by 0.05 e or more.", "A Bader charge is not an oxidation state: in a salt it's usually smaller, and in an alloy it also counts how the atoms share the space.", "Our own script averages the atoms' charges, and gives any maximum of the density on a bond between two like atoms of a non-metal or metalloid to those atoms.", "Electrons between the atoms, as in an electride, count as an atom's unless the density has a maximum there.", "The values leave out spin–orbit coupling."], "values": {"mean_charges_e": {"Sr": 1.37, "Ca": 1.39, "Zn": 0.16, "Bi": -0.77}, "charges_of_unlike_sites_e": {"Bi1": -0.97, "Bi2": -0.92, "Bi3": -0.6}, "mean_basin_volumes_Å3": {"Sr": 20.5, "Ca": 15.4, "Zn": 18.6, "Bi": 38.1}}, "structure": {"cell": {"a": 4.503, "c": 22.249}, "sites": [["Sr", "2a", 0, 0, 0], ["Ca", "2a", 0, 0, 0.2373], ["Zn", "4b", 0, 0.5, 0.3651], ["Bi", "2a", 0, 0, 0.4435], ["Bi", "2a", 0, 0, 0.7859], ["Bi", "4b", 0, 0.5, 0.1226]], "relaxed_in": "r²SCAN+rVV10", "starting_structure": "a calculated one from the Open Quantum Materials Database"}, "ground_state": {"method": "r²SCAN+rVV10", "program": "our DFT code", "energy_above_hull_meV_per_atom": 33, "magnetic_order": "none"}, "run_times": {"this_property": ["Our DFT code, r²SCAN+rVV10 single point with Bader charges (8 atoms, 512 k-points): 56 s on 4 vCPUs (AMD EPYC)."]}}